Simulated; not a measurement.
{"formula": "MgSiO3", "space_group": "P2_1/c", "property": "point defect", "of": {"defect": "interstitial Si"}, "method": {"name": "DD-RSH-CAM supercell at one k-point, with the atoms relaxed from where r²SCAN left them after a search in PBEsol, and corrected for its size, with r²SCAN's changes of energy in a larger supercell of 160 atoms", "program": "VASP 6.6.1, with our DFT code for the band gap and the permittivities, and pydefect 0.10.1 for the correction", "known_error": "This sort of defect wasn't checked systematically, but donors' levels deeper than 0.1 eV were 0.4 eV from measured ones on average, and anion vacancies' 0.2 eV; those tests had no larger supercell and no relaxation in the hybrid."}, "notes": ["Charges from +4 to 0 were calculated, in a supercell of 80 atoms whose images lie 9.6 Å apart. There, at one mean-value k-point, away from Γ, VASP relaxed 74 defect structures with PBEsol, and then, with r²SCAN, the best at each charge that the defect held. A relaxation stops, often at its first step in the second functional, once it is predicted to gain under 4 meV more in the first or 8 meV in the second, and that gain is counted. One that runs out of steps may have up to 50 meV left. The size correction (after Kumagai and Oba) uses a static permittivity of 6.0 to 7.5 by axis.", "Each charge's spin was chosen at a k-point that splits degenerate levels, and in PBEsol unless another came close there, so a higher one may be the true one. Only its likeliest places were calculated, so a lower one may have been missed. Only the nearest neighbours are listed, so longer bonds may be left out.", "In our tests on nine oxides of Zn, Cd or main-group metals, DD-RSH-CAM's gap was always wider than the measured one, by 0.7 eV on average. So this gap may be too wide, and levels may lie nearer one edge or both than is given.", "The remaining notes are on the crystal's structure and ground state.", "The gap in r²SCAN is typically 20 to 30% too narrow, by our tests."], "caution": "Some of these results are doubtful; see the notes after them.", "structure": {"cell": {"a": 9.375, "b": 8.81, "c": 5.166, "beta": 103.28}, "sites": [["Mg", "4e", 0.2441, 0.0127, 0.4573], ["Mg", "4e", 0.2489, 0.6536, 0.4652], ["Si", "4e", 0.0536, 0.1629, 0.825], ["Si", "4e", 0.4567, 0.159, 0.2527], ["O", "4e", 0.1057, 0.193, 0.1543], ["O", "4e", 0.1239, 0.6604, 0.7474], ["O", "4e", 0.1344, 0.0176, 0.7447], ["O", "4e", 0.3665, 0.6604, 0.1797], ["O", "4e", 0.3769, 0.5009, 0.6979], ["O", "4e", 0.3938, 0.2185, 0.5115]], "relaxed_in": "r²SCAN", "starting_structure": "a measured one from the Crystallography Open Database"}, "values": {"host_band_gap_eV": 9.31, "stable_charges": [4, 2, 0], "further_charges_may_be_stable": true, "transition_levels": [{"charges": "+4/+2", "above_valence_band_eV": 4.8, "below_conduction_band_eV": 4.51}, {"charges": "+2/0", "above_valence_band_eV": 6.44, "below_conduction_band_eV": 2.88}]}, "ground_state": {"method": "r²SCAN", "program": "our DFT code", "energy_above_hull_meV_per_atom": 0, "magnetic_order": "none"}, "notes_on_the_results": {"notes": ["VASP then relaxed the perfect cell and five of the defect's structures in DD-RSH-CAM, on the same lattice. The perfect cell's atoms moved by up to 0.10 Å, which gained 0.49 eV, and the defect's structures were given the same moves beforehand. The valence-band top is the perfect cell's highest level, moved by r²SCAN's step from its k-point to the true top. The gap of 9.31 eV is DD-RSH-CAM's by our DFT code on r²SCAN's structure, plus the 0.14 eV by which relaxing widened it at the cell's k-point. DD-RSH-CAM's share of exact exchange falls from 100% at short range to 37% at long range, which is the inverse of the crystal's electronic permittivity, and is half way between at 0.3 Å.", "With r²SCAN, VASP also relaxed the states that are stable or nearly so in a larger supercell, of 160 atoms whose images lie 12.3 Å apart, and corrected them likewise. That changed their energies by +0.02 eV at +4, −0.04 eV at +3, +0.05 eV at +2, −0.03 eV at +1 and −0.05 eV at 0. DD-RSH-CAM wasn't run in that cell, and its energies at those charges are given the same changes.", "As the Fermi level rises through the gap, the defect's charge goes from +4 to +2, then 0. (+4/+2) lies 4.80 eV above the valence-band top and 4.51 eV below the conduction-band bottom. It takes more than one electron at once (negative U), and there the charge +3 lies 0.23 eV higher. (+2/0) lies 6.44 eV above the valence-band top and 2.88 eV below the conduction-band bottom. It takes more than one electron at once (negative U), and there the charge +1 lies 0.19 eV higher. No negative state was found to be stable in the gap.", "Counting from the valence-band top, the study from r²SCAN's energies, in HSE06's gap of 6.7 eV, has (+4/+2) at 2.91 eV; (+2/0) at 4.53 eV. That puts (+4/+2) 3.81 eV and (+2/0) 2.19 eV below HSE06's conduction-band bottom.", "At a charge of +2, it has 3 O at 1.72 to 1.78 Å. At a charge of 0, it has 2 O at 1.76 to 1.81 Å, and one O atom has moved 0.8 Å away from it. At a charge of +4, it has 4 O at 1.61 to 1.68 Å, and one Mg atom has moved 1.9 Å away from it.", "The defect's own relaxation in DD-RSH-CAM gained 0.29 eV at +4, 0.36 eV at +3, 0.22 eV at +2, 0.21 eV at +1 and 0.27 eV at 0.", "The following capture's numbers are only for information, and aren't settled, since one of its two states isn't counted as stable. At a charge of +3 the defect can capture an electron from the conduction-band bottom, which frees 4.74 eV. The atoms then rearrange, by 26.4 amu^½ Å in mass-weighted distance, and give 1.42 eV to phonons, so the emission peaks at 3.32 eV. Of that relaxation, 0.36 eV is the correction for the cell's size, mostly for the ions' polarisation beyond it. The motion and its forces are only those within the cell. An atom moves by 1.5 Å or more, so that distance is too long if a like site lies nearer. By the forces that set off that motion, the phonons' mean energy is 96 meV, and so the Huang–Rhys factor is 15. That makes the band 0.87 eV wide at half its height in the cold, and 0.89 eV at 300 K. The two states' parabolas cross 1.9 eV up, which is the classical barrier to capture without light. Any error in DD-RSH-CAM's gap passes into these energies. This capture is at the level (+3/+2), 4.57 eV above the valence-band top and 4.74 eV below the conduction-band bottom. That isn't among the levels above, since the state at a charge of +3 misses being stable by 0.23 eV where it comes nearest. In that state, with one unpaired electron and 49% of the atoms' spin on one Si, it has 3 O at 1.63 to 1.71 Å, and one Mg atom has moved 1.8 Å away from it.", "At a charge of +4 at least one starting structure didn't settle, or rearranged the whole cell, and is left out. No run was made at a negative charge, since the search stops where PBEsol shows no level of the defect's own for more electrons, so such a state isn't ruled out."]}, "run_times": {"this_property": ["Our DFT code, r²SCAN DFPT permittivity and Born charges with their ground state (40 atoms, 24 k-points, further k-points of its own for the field's response): 18 s on 16 vCPUs (AMD EPYC).", "Our DFT code, RPA@r²SCAN dielectric matrix at one q-point with its ground state (40 atoms, 2 k-points, 1,732 empty bands, 150 eV screening cutoff): 1.9 min on 16 vCPUs (Intel Xeon).", "Our DFT code, DD-RSH-CAM single point (40 atoms, 16 k-points): 2.8 min on 16 vCPUs (Intel Xeon).", "Our DFT code, DD-RSH-CAM's screened stand-in single point with band energies (40 atoms, 16 k-points, bands at 4 k-points): 5.3 min on 16 vCPUs (Intel Xeon).", "Our DFT code, r²SCAN single point (40 atoms, 24 k-points): 24 s on 4 vCPUs (Intel Xeon 6975P-C).", "Our DFT code, HSE06 single point with band energies (40 atoms, 16 k-points, bands at 4 k-points): 3.5 min on 16 vCPUs (AMD EPYC).", "Our DFT code, r²SCAN single point with band energies (40 atoms, 54 k-points, bands at 4 k-points): 43 s on 4 vCPUs (AMD EPYC 7R13).", "Our DFT code, r²SCAN DFPT Γ-point phonons, permittivity and Born charges with their ground state (40 atoms, 24 k-points, further k-points of its own for the field's response): 2.1 min on 16 vCPUs (AMD EPYC).", "pydefect, finite-size charge corrections, 64 runs: 2 to 3 s each on 4 vCPUs, summing to 2.5 min.", "Its runs, timed or not, include those on the perfect crystal, and the semilocal search for the defect's structures."]}}